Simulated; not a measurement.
{"formula": "PbF2", "space_group": "Fm-3m", "property": "the electronic permittivity and Born charges in a chosen functional, on the same structure", "method": {"name": "the electrons' response, starting from the crystal as relaxed in r²SCAN", "program": "our DFT code", "settings": {"functional": "r2scan"}, "run_in": "r²SCAN", "as_run": ["Our DFT code calculated the response to a field by perturbation theory in r²SCAN, on the structure from r²SCAN."], "by_quantity": ["birefringence: r²SCAN, on the structure from r²SCAN, of the electrons alone, at long wavelengths; in size", "electronic permittivity: r²SCAN, on the structure from r²SCAN", "refractive index: r²SCAN, on the structure from r²SCAN, of the electrons alone, at long wavelengths"], "in_general": "Perturbation theory in the chosen functional, with no U, gives the electrons' response to a uniform field, with local fields and exchange and correlation. The structure and magnetic order stay the ground state's, so a difference between functionals is the electrons' alone. Against about 20 crystals' measurements, the mean permittivity in PBEsol was typically 10% high, in r²SCAN 4% high and in HSE06 2% off, more at narrow gaps. Our DFT code, or in a repeat VASP, gives the permittivity and the Born charges, and our own scripts impose the crystal's symmetry and the charges' sum rule, and take square roots for the indices."}, "notes": ["Our DFT code calculated the response to a field by perturbation theory in r²SCAN, on the structure from r²SCAN."], "structure": {"cell": {"a": 5.921}, "sites": [["Pb", "4a", 0, 0, 0], ["F", "8c", 0.25, 0.25, 0.25]], "relaxed_in": "r²SCAN", "starting_structure": "a measured one from the Crystallography Open Database"}, "values": {"electronic_permittivity_in_r²SCAN": 3.18, "refractive_index_in_r²SCAN": 1.782, "birefringence_in_r²SCAN": 0}, "notes_on_the_results": {"notes": ["Electronic permittivity ε∞, with the ions held: 3.18. Well below the gap and above the vibrations, the mean gives a refractive index of 1.782.", "Born charges in e, as means over directions: Pb +3.22, F −1.61."]}, "run_times": {"this_calculation": ["Our DFT code, r²SCAN single point (3 atoms, 6×6×6 k-mesh): 1 s on 4 vCPUs (Intel Xeon).", "Our DFT code, r²SCAN DFPT permittivity and Born charges with their ground state (3 atoms, 6×6×6 k-mesh): 7 s on 4 vCPUs (Intel Xeon).", "Together these used 32 vCPU-seconds."]}}